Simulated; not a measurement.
{"formula": "Ca2Ni3AlSi4", "space_group": "P-4m2", "property": "Bader charges", "method": {"name": "r²SCAN, with Bader's analysis of the density", "program": "our DFT code", "known_error": "In our tests on over 100 crystals, our DFT code's and VASP's mean charges of an element differed by 0.01 e in the median, and by about 0.3 e at most, in perchlorates, where our DFT code's match a calculation with all the electrons."}, "notes": ["Sites are numbered by element in the order of the structure's list, and are given only where an element's atoms differ by 0.05 e or more.", "A Bader charge is not an oxidation state: in a salt it's usually smaller, and in an alloy it also counts how the atoms share the space.", "Our own script averages the atoms' charges, and gives any maximum of the density on a bond between two like atoms of a non-metal or metalloid to those atoms.", "Electrons between the atoms, as in an electride, count as an atom's unless the density has a maximum there."], "structure": {"cell": {"a": 3.949, "c": 9.992}, "sites": [["Ca", "2g", 0, 0.5, 0.2593], ["Ni", "1a", 0, 0, 0], ["Ni", "2g", 0, 0.5, 0.6203], ["Al", "1b", 0.5, 0.5, 0], ["Si", "1c", 0.5, 0.5, 0.5], ["Si", "1d", 0, 0, 0.5], ["Si", "2g", 0, 0.5, 0.852]], "relaxed_in": "r²SCAN", "starting_structure": "a calculated one from the Alexandria database"}, "values": {"mean_charges_e": {"Ca": 1.36, "Ni": -0.77, "Al": 1.84, "Si": -0.56}, "charges_of_unlike_sites_e": {"Ni1": -0.51, "Ni2": -0.91, "Si1": 0.18, "Si2": 0.17, "Si3": -1.29}, "mean_basin_volumes_Å3": {"Ca": 12.4, "Ni": 15.9, "Al": 7.2, "Si": 19.0}}, "ground_state": {"method": "r²SCAN", "program": "our DFT code", "energy_above_hull_meV_per_atom": 26, "magnetic_order": "none"}, "run_times": {"this_property": ["Our DFT code, r²SCAN single point with Bader charges (10 atoms, 588 k-points): 36 s on 4 vCPUs (AMD EPYC)."]}}